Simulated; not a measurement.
{"formula": "LaMgPdSn2", "space_group": "I-4m2", "property": "Bader charges", "method": {"name": "r²SCAN, with Bader's analysis of the density", "program": "our DFT code", "known_error": "In our tests on over 100 crystals, our DFT code's and VASP's mean charges of an element differed by 0.01 e in the median, and by about 0.3 e at most, in perchlorates, where our DFT code's match a calculation with all the electrons."}, "notes": ["A Bader charge is not an oxidation state: in a salt it's usually smaller, and in an alloy it also counts how the atoms share the space.", "Our own script averages the atoms' charges, and gives any maximum of the density on a bond between two like atoms of a non-metal or metalloid to those atoms.", "Electrons between the atoms, as in an electride, count as an atom's unless the density has a maximum there.", "The values leave out spin–orbit coupling."], "values": {"mean_charges_e": {"La": 1.48, "Mg": 1.55, "Pd": -0.97, "Sn": -1.03}, "mean_basin_volumes_Å3": {"La": 24.8, "Mg": 6.6, "Pd": 25.9, "Sn": 31.7}}, "structure": {"cell": {"a": 4.477, "c": 12.032}, "sites": [["La", "2a", 0, 0, 0], ["Mg", "2c", 0, 0.5, 0.25], ["Pd", "2d", 0, 0.5, 0.75], ["Sn", "4e", 0, 0, 0.3833]], "relaxed_in": "r²SCAN", "starting_structure": "a calculated one from the Alexandria database"}, "ground_state": {"method": "r²SCAN", "program": "our DFT code", "energy_above_hull_meV_per_atom": 23, "magnetic_order": "none"}, "run_times": {"this_property": ["Our DFT code, r²SCAN single point with Bader charges (5 atoms, 800 k-points): 19 s on 4 vCPUs (AMD EPYC)."]}}